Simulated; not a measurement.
{"series": "A molecule breaks one of a surface atom's bonds (the etchant: HF; the proton's relay: none; the surface: Ge(110), with one F on each top Ge atom; the site: 1; the atom's end groups: F₂; the atom's bonds to the solid: 2; the earlier steps: 1 × F₂; the kind of bond: one to the solid)", "what_changes": "the bond", "about": "These values are gathered from the members' own records, and the series may have further members that aren't given here. A pair of members is compared in the methods that have both. The methods disagree on it if two put it in opposite orders, each by more than any stated margin, and it's otherwise too close to tell if one is within that margin. Signs are counted likewise. A percentage is null where the mean size is within the margin. Agreement between methods doesn't show that they're right.", "quantities": [{"quantity": "the barrier from the lowest earlier minimum on the surface to the saddle, in eV", "methods_and_checks": [{"for": ["to *Ge (a back bond)"], "about": "Plane-wave PAW DFT on slabs in VASP 6.6.1, with no zero-point terms. A learned potential proposed the structures, r²SCAN+rVV10 converged them, and any other method is a single point on those. Where 17 saddles from the same search were set against experiments, mostly for small molecules on silicon and metals, r²SCAN+rVV10's energy from the gas was off by 0.38 eV on average (70% of their mean size), and too low in 16. Against seven measured activation energies of eliminations from silanes, halodisilanes and germanes in the gas, r²SCAN+rVV10 with zero-point terms was off by 0.18 eV on average (8%), and missed our mark on the changes between like reactions (0.28 eV off, or about 100% of their mean size). On those molecules ωB97M-V (7%) and CCSD(T) (5%) met our marks. The highest step of one atom's removal didn't predict the measured activation energies of eight whole etches of Si and SiO₂, and missed our mark. Three of those, all by halogens or their atoms, had a stage for which no path to a stable product was found, and the other five were off by 0.8 eV on average (about 80%). These checks, and any counts of repeated searches, are from calculations in our DFT code, another code. The quickest 26 of 28 steps that were searched afresh in both codes had the same sort of outcome, though in one a search found only a part of the path. Their r²SCAN+rVV10 barriers and other energies differed by a mean 0.018 eV (under 2%), and by at most 0.05 eV but for two reaction energies (0.13 and 0.28 eV), whose searches probably found different products. The other 2 weren't compared. RPBE has no dispersion term, so can put a state that dispersion binds, as it does a large adsorbed molecule, far too high. The methods' agreement is therefore also counted without it."}, {"for": ["to *GeF (a chain bond)"], "about": "Plane-wave PAW DFT on slabs in VASP 6.6.1, with no zero-point terms. A learned potential proposed the structures, r²SCAN+rVV10 converged them, and any other method is a single point on those. Where 17 saddles from the same search were set against experiments, mostly for small molecules on silicon and metals, r²SCAN+rVV10's energy from the gas was off by 0.38 eV on average (70% of their mean size), and too low in 16. Against seven measured activation energies of eliminations from silanes, halodisilanes and germanes in the gas, r²SCAN+rVV10 with zero-point terms was off by 0.18 eV on average (8%), and missed our mark on the changes between like reactions (0.28 eV off, or about 100% of their mean size). On those molecules ωB97M-V (7%) and CCSD(T) (5%) met our marks. The highest step of one atom's removal didn't predict the measured activation energies of eight whole etches of Si and SiO₂, and missed our mark. Three of those, all by halogens or their atoms, had a stage for which no path to a stable product was found, and the other five were off by 0.8 eV on average (about 80%). These checks, and any counts of repeated searches, are from calculations in our DFT code, another code. The quickest 26 of 28 steps that were searched afresh in both codes had the same sort of outcome, though in one a search found only a part of the path. Their r²SCAN+rVV10 barriers and other energies differed by a mean 0.018 eV (under 2%), and by at most 0.05 eV but for two reaction energies (0.13 and 0.28 eV), whose searches probably found different products. The other 2 weren't compared. RPBE has no dispersion term, so can put a state that dispersion binds, as it does a large adsorbed molecule, far too high. The methods' agreement is therefore also counted without it. A value “on a cluster” is a hybrid's on the slab, corrected to the named method on a cluster that is cut from it, and so isn't independent of that hybrid's."}], "members": [{"member": "to *Ge (a back bond)", "note": "Earlier steps pressed their atoms into a tight place, and the value includes the relief of any strain there. A proton is held on the way by the surface's own F, so the surface helps this path as a base or a relay would. The bond parts first, with no located saddle, as the F binds and a neighbour's F takes the proton. At the highest saddle the bound HF is whole again, and turns to give its proton to the Ge that has lost the bond. ", "r²SCAN+rVV10": 0.93, "HSE06-D3(BJ)": 0.87, "rev-vdW-DF2": 0.59, "RPBE": 0.32}, {"member": "to *GeF (a chain bond)", "note": "Earlier steps pressed their atoms into a tight place, and the value includes the relief of any strain there.", "r²SCAN+rVV10": 1.42, "HSE06-D3(BJ)": 1.59, "rev-vdW-DF2": 1.13, "RPBE": 1.46, "ωB97M-V on a cluster": 1.62}], "agreement": {"margin": 0.03, "all methods but RPBE and ωB97M-V on a cluster": {"on_each_member's_sign": {"agree": 2, "disagree": 0}, "on_each_pair's_order": {"agree": 1, "disagree": 0}}, "all methods": {"on_each_member's_sign": {"agree": 2, "disagree": 0}, "on_each_pair's_order": {"agree": 1, "disagree": 0}}, "HSE06-D3(BJ) against r²SCAN+rVV10": {"on_each_member's_sign": {"agree": 2, "disagree": 0}, "on_each_pair's_order": {"agree": 1, "disagree": 0}, "mean_difference": 0.055, "mean_absolute_difference_as_percent_of_the_mean_size": 9.8, "mean_absolute_difference_in_changes_between_members_as_percent_of_their_mean_size": 46.9}, "rev-vdW-DF2 against r²SCAN+rVV10": {"on_each_member's_sign": {"agree": 2, "disagree": 0}, "on_each_pair's_order": {"agree": 1, "disagree": 0}, "mean_difference": -0.315, "mean_absolute_difference_as_percent_of_the_mean_size": 26.8, "mean_absolute_difference_in_changes_between_members_as_percent_of_their_mean_size": 10.2}, "RPBE against r²SCAN+rVV10": {"on_each_member's_sign": {"agree": 2, "disagree": 0}, "on_each_pair's_order": {"agree": 1, "disagree": 0}, "mean_difference": -0.285, "mean_absolute_difference_as_percent_of_the_mean_size": 27.7, "mean_absolute_difference_in_changes_between_members_as_percent_of_their_mean_size": 132.7}}}, {"quantity": "the largest rise on the whole way from the reactants to the products, any desorption included, in eV", "methods_and_checks": [{"for": ["to *Ge (a back bond)"], "about": "Plane-wave PAW DFT on slabs in VASP 6.6.1, with no zero-point terms. A learned potential proposed the structures, r²SCAN+rVV10 converged them, and any other method is a single point on those. Where 17 saddles from the same search were set against experiments, mostly for small molecules on silicon and metals, r²SCAN+rVV10's energy from the gas was off by 0.38 eV on average (70% of their mean size), and too low in 16. Against seven measured activation energies of eliminations from silanes, halodisilanes and germanes in the gas, r²SCAN+rVV10 with zero-point terms was off by 0.18 eV on average (8%), and missed our mark on the changes between like reactions (0.28 eV off, or about 100% of their mean size). On those molecules ωB97M-V (7%) and CCSD(T) (5%) met our marks. The highest step of one atom's removal didn't predict the measured activation energies of eight whole etches of Si and SiO₂, and missed our mark. Three of those, all by halogens or their atoms, had a stage for which no path to a stable product was found, and the other five were off by 0.8 eV on average (about 80%). These checks, and any counts of repeated searches, are from calculations in our DFT code, another code. The quickest 26 of 28 steps that were searched afresh in both codes had the same sort of outcome, though in one a search found only a part of the path. Their r²SCAN+rVV10 barriers and other energies differed by a mean 0.018 eV (under 2%), and by at most 0.05 eV but for two reaction energies (0.13 and 0.28 eV), whose searches probably found different products. The other 2 weren't compared. RPBE has no dispersion term, so can put a state that dispersion binds, as it does a large adsorbed molecule, far too high. The methods' agreement is therefore also counted without it."}, {"for": ["to *GeF (a chain bond)"], "about": "Plane-wave PAW DFT on slabs in VASP 6.6.1, with no zero-point terms. A learned potential proposed the structures, r²SCAN+rVV10 converged them, and any other method is a single point on those. Where 17 saddles from the same search were set against experiments, mostly for small molecules on silicon and metals, r²SCAN+rVV10's energy from the gas was off by 0.38 eV on average (70% of their mean size), and too low in 16. Against seven measured activation energies of eliminations from silanes, halodisilanes and germanes in the gas, r²SCAN+rVV10 with zero-point terms was off by 0.18 eV on average (8%), and missed our mark on the changes between like reactions (0.28 eV off, or about 100% of their mean size). On those molecules ωB97M-V (7%) and CCSD(T) (5%) met our marks. The highest step of one atom's removal didn't predict the measured activation energies of eight whole etches of Si and SiO₂, and missed our mark. Three of those, all by halogens or their atoms, had a stage for which no path to a stable product was found, and the other five were off by 0.8 eV on average (about 80%). These checks, and any counts of repeated searches, are from calculations in our DFT code, another code. The quickest 26 of 28 steps that were searched afresh in both codes had the same sort of outcome, though in one a search found only a part of the path. Their r²SCAN+rVV10 barriers and other energies differed by a mean 0.018 eV (under 2%), and by at most 0.05 eV but for two reaction energies (0.13 and 0.28 eV), whose searches probably found different products. The other 2 weren't compared. RPBE has no dispersion term, so can put a state that dispersion binds, as it does a large adsorbed molecule, far too high. The methods' agreement is therefore also counted without it. A value “on a cluster” is a hybrid's on the slab, corrected to the named method on a cluster that is cut from it, and so isn't independent of that hybrid's."}], "members": [{"member": "to *Ge (a back bond)", "note": "Earlier steps pressed their atoms into a tight place, and the value includes the relief of any strain there. A proton is held on the way by the surface's own F, so the surface helps this path as a base or a relay would. The bond parts first, with no located saddle, as the F binds and a neighbour's F takes the proton. At the highest saddle the bound HF is whole again, and turns to give its proton to the Ge that has lost the bond. ", "r²SCAN+rVV10": 0.93, "HSE06-D3(BJ)": 0.87, "rev-vdW-DF2": 0.59, "RPBE": 0.32}, {"member": "to *GeF (a chain bond)", "note": "Earlier steps pressed their atoms into a tight place, and the value includes the relief of any strain there.", "r²SCAN+rVV10": 1.42, "HSE06-D3(BJ)": 1.59, "rev-vdW-DF2": 1.13, "RPBE": 1.46, "ωB97M-V on a cluster": 1.62}], "agreement": {"margin": 0.03, "all methods but RPBE and ωB97M-V on a cluster": {"on_each_member's_sign": {"agree": 2, "disagree": 0}, "on_each_pair's_order": {"agree": 1, "disagree": 0}}, "all methods": {"on_each_member's_sign": {"agree": 2, "disagree": 0}, "on_each_pair's_order": {"agree": 1, "disagree": 0}}, "HSE06-D3(BJ) against r²SCAN+rVV10": {"on_each_member's_sign": {"agree": 2, "disagree": 0}, "on_each_pair's_order": {"agree": 1, "disagree": 0}, "mean_difference": 0.055, "mean_absolute_difference_as_percent_of_the_mean_size": 9.8, "mean_absolute_difference_in_changes_between_members_as_percent_of_their_mean_size": 46.9}, "rev-vdW-DF2 against r²SCAN+rVV10": {"on_each_member's_sign": {"agree": 2, "disagree": 0}, "on_each_pair's_order": {"agree": 1, "disagree": 0}, "mean_difference": -0.315, "mean_absolute_difference_as_percent_of_the_mean_size": 26.8, "mean_absolute_difference_in_changes_between_members_as_percent_of_their_mean_size": 10.2}, "RPBE against r²SCAN+rVV10": {"on_each_member's_sign": {"agree": 2, "disagree": 0}, "on_each_pair's_order": {"agree": 1, "disagree": 0}, "mean_difference": -0.285, "mean_absolute_difference_as_percent_of_the_mean_size": 27.7, "mean_absolute_difference_in_changes_between_members_as_percent_of_their_mean_size": 132.7}}}, {"quantity": "the saddle's energy from the gas, in eV", "methods_and_checks": [{"for": ["to *Ge (a back bond)"], "about": "Plane-wave PAW DFT on slabs in VASP 6.6.1, with no zero-point terms. A learned potential proposed the structures, r²SCAN+rVV10 converged them, and any other method is a single point on those. Where 17 saddles from the same search were set against experiments, mostly for small molecules on silicon and metals, r²SCAN+rVV10's energy from the gas was off by 0.38 eV on average (70% of their mean size), and too low in 16. Against seven measured activation energies of eliminations from silanes, halodisilanes and germanes in the gas, r²SCAN+rVV10 with zero-point terms was off by 0.18 eV on average (8%), and missed our mark on the changes between like reactions (0.28 eV off, or about 100% of their mean size). On those molecules ωB97M-V (7%) and CCSD(T) (5%) met our marks. The highest step of one atom's removal didn't predict the measured activation energies of eight whole etches of Si and SiO₂, and missed our mark. Three of those, all by halogens or their atoms, had a stage for which no path to a stable product was found, and the other five were off by 0.8 eV on average (about 80%). These checks, and any counts of repeated searches, are from calculations in our DFT code, another code. The quickest 26 of 28 steps that were searched afresh in both codes had the same sort of outcome, though in one a search found only a part of the path. Their r²SCAN+rVV10 barriers and other energies differed by a mean 0.018 eV (under 2%), and by at most 0.05 eV but for two reaction energies (0.13 and 0.28 eV), whose searches probably found different products. The other 2 weren't compared. RPBE has no dispersion term, so can put a state that dispersion binds, as it does a large adsorbed molecule, far too high. The methods' agreement is therefore also counted without it."}, {"for": ["to *GeF (a chain bond)"], "about": "Plane-wave PAW DFT on slabs in VASP 6.6.1, with no zero-point terms. A learned potential proposed the structures, r²SCAN+rVV10 converged them, and any other method is a single point on those. Where 17 saddles from the same search were set against experiments, mostly for small molecules on silicon and metals, r²SCAN+rVV10's energy from the gas was off by 0.38 eV on average (70% of their mean size), and too low in 16. Against seven measured activation energies of eliminations from silanes, halodisilanes and germanes in the gas, r²SCAN+rVV10 with zero-point terms was off by 0.18 eV on average (8%), and missed our mark on the changes between like reactions (0.28 eV off, or about 100% of their mean size). On those molecules ωB97M-V (7%) and CCSD(T) (5%) met our marks. The highest step of one atom's removal didn't predict the measured activation energies of eight whole etches of Si and SiO₂, and missed our mark. Three of those, all by halogens or their atoms, had a stage for which no path to a stable product was found, and the other five were off by 0.8 eV on average (about 80%). These checks, and any counts of repeated searches, are from calculations in our DFT code, another code. The quickest 26 of 28 steps that were searched afresh in both codes had the same sort of outcome, though in one a search found only a part of the path. Their r²SCAN+rVV10 barriers and other energies differed by a mean 0.018 eV (under 2%), and by at most 0.05 eV but for two reaction energies (0.13 and 0.28 eV), whose searches probably found different products. The other 2 weren't compared. RPBE has no dispersion term, so can put a state that dispersion binds, as it does a large adsorbed molecule, far too high. The methods' agreement is therefore also counted without it. A value “on a cluster” is a hybrid's on the slab, corrected to the named method on a cluster that is cut from it, and so isn't independent of that hybrid's."}], "members": [{"member": "to *Ge (a back bond)", "note": "Earlier steps pressed their atoms into a tight place, and the value includes the relief of any strain there. A proton is held on the way by the surface's own F, so the surface helps this path as a base or a relay would. The bond parts first, with no located saddle, as the F binds and a neighbour's F takes the proton. At the highest saddle the bound HF is whole again, and turns to give its proton to the Ge that has lost the bond. ", "r²SCAN+rVV10": 0.46, "HSE06-D3(BJ)": 0.54, "rev-vdW-DF2": 0.21, "RPBE": 0.24}, {"member": "to *GeF (a chain bond)", "note": "Earlier steps pressed their atoms into a tight place, and the value includes the relief of any strain there.", "r²SCAN+rVV10": 0.95, "HSE06-D3(BJ)": 1.25, "rev-vdW-DF2": 0.75, "RPBE": 1.39, "ωB97M-V on a cluster": 1.22}], "agreement": {"margin": 0.03, "all methods but RPBE and ωB97M-V on a cluster": {"on_each_member's_sign": {"agree": 2, "disagree": 0}, "on_each_pair's_order": {"agree": 1, "disagree": 0}}, "all methods": {"on_each_member's_sign": {"agree": 2, "disagree": 0}, "on_each_pair's_order": {"agree": 1, "disagree": 0}}, "HSE06-D3(BJ) against r²SCAN+rVV10": {"on_each_member's_sign": {"agree": 2, "disagree": 0}, "on_each_pair's_order": {"agree": 1, "disagree": 0}, "mean_difference": 0.19, "mean_absolute_difference_as_percent_of_the_mean_size": 27.0, "mean_absolute_difference_in_changes_between_members_as_percent_of_their_mean_size": 44.9}, "rev-vdW-DF2 against r²SCAN+rVV10": {"on_each_member's_sign": {"agree": 2, "disagree": 0}, "on_each_pair's_order": {"agree": 1, "disagree": 0}, "mean_difference": -0.225, "mean_absolute_difference_as_percent_of_the_mean_size": 31.9, "mean_absolute_difference_in_changes_between_members_as_percent_of_their_mean_size": 10.2}, "RPBE against r²SCAN+rVV10": {"on_each_member's_sign": {"agree": 2, "disagree": 0}, "on_each_pair's_order": {"agree": 1, "disagree": 0}, "mean_difference": 0.11, "mean_absolute_difference_as_percent_of_the_mean_size": 46.8, "mean_absolute_difference_in_changes_between_members_as_percent_of_their_mean_size": 134.7}}}, {"quantity": "the adsorption energy, in eV", "methods_and_checks": [{"for": ["to *Ge (a back bond)"], "about": "Plane-wave PAW DFT on slabs in VASP 6.6.1, with no zero-point terms. A learned potential proposed the structures, r²SCAN+rVV10 converged them, and any other method is a single point on those. Where 17 saddles from the same search were set against experiments, mostly for small molecules on silicon and metals, r²SCAN+rVV10's energy from the gas was off by 0.38 eV on average (70% of their mean size), and too low in 16. Against seven measured activation energies of eliminations from silanes, halodisilanes and germanes in the gas, r²SCAN+rVV10 with zero-point terms was off by 0.18 eV on average (8%), and missed our mark on the changes between like reactions (0.28 eV off, or about 100% of their mean size). On those molecules ωB97M-V (7%) and CCSD(T) (5%) met our marks. The highest step of one atom's removal didn't predict the measured activation energies of eight whole etches of Si and SiO₂, and missed our mark. Three of those, all by halogens or their atoms, had a stage for which no path to a stable product was found, and the other five were off by 0.8 eV on average (about 80%). These checks, and any counts of repeated searches, are from calculations in our DFT code, another code. The quickest 26 of 28 steps that were searched afresh in both codes had the same sort of outcome, though in one a search found only a part of the path. Their r²SCAN+rVV10 barriers and other energies differed by a mean 0.018 eV (under 2%), and by at most 0.05 eV but for two reaction energies (0.13 and 0.28 eV), whose searches probably found different products. The other 2 weren't compared. RPBE has no dispersion term, so can put a state that dispersion binds, as it does a large adsorbed molecule, far too high. The methods' agreement is therefore also counted without it."}, {"for": ["to *GeF (a chain bond)"], "about": "Plane-wave PAW DFT on slabs in VASP 6.6.1, with no zero-point terms. A learned potential proposed the structures, r²SCAN+rVV10 converged them, and any other method is a single point on those. Where 17 saddles from the same search were set against experiments, mostly for small molecules on silicon and metals, r²SCAN+rVV10's energy from the gas was off by 0.38 eV on average (70% of their mean size), and too low in 16. Against seven measured activation energies of eliminations from silanes, halodisilanes and germanes in the gas, r²SCAN+rVV10 with zero-point terms was off by 0.18 eV on average (8%), and missed our mark on the changes between like reactions (0.28 eV off, or about 100% of their mean size). On those molecules ωB97M-V (7%) and CCSD(T) (5%) met our marks. The highest step of one atom's removal didn't predict the measured activation energies of eight whole etches of Si and SiO₂, and missed our mark. Three of those, all by halogens or their atoms, had a stage for which no path to a stable product was found, and the other five were off by 0.8 eV on average (about 80%). These checks, and any counts of repeated searches, are from calculations in our DFT code, another code. The quickest 26 of 28 steps that were searched afresh in both codes had the same sort of outcome, though in one a search found only a part of the path. Their r²SCAN+rVV10 barriers and other energies differed by a mean 0.018 eV (under 2%), and by at most 0.05 eV but for two reaction energies (0.13 and 0.28 eV), whose searches probably found different products. The other 2 weren't compared. RPBE has no dispersion term, so can put a state that dispersion binds, as it does a large adsorbed molecule, far too high. The methods' agreement is therefore also counted without it. A value “on a cluster” is a hybrid's on the slab, corrected to the named method on a cluster that is cut from it, and so isn't independent of that hybrid's."}], "members": [{"member": "to *Ge (a back bond)", "note": "Earlier steps pressed their atoms into a tight place, and the value includes the relief of any strain there.", "r²SCAN+rVV10": -0.47, "HSE06-D3(BJ)": -0.33, "rev-vdW-DF2": -0.38, "RPBE": -0.07}, {"member": "to *GeF (a chain bond)", "note": "Earlier steps pressed their atoms into a tight place, and the value includes the relief of any strain there.", "r²SCAN+rVV10": -0.47, "HSE06-D3(BJ)": -0.34, "rev-vdW-DF2": -0.38, "RPBE": -0.07, "ωB97M-V on a cluster": -0.4}], "agreement": {"margin": 0.03, "all methods but RPBE and ωB97M-V on a cluster": {"on_each_member's_sign": {"agree": 2, "disagree": 0}, "on_each_pair's_order": {"agree": 0, "disagree": 0, "too_close_to_tell": 1}}, "all methods": {"on_each_member's_sign": {"agree": 2, "disagree": 0}, "on_each_pair's_order": {"agree": 0, "disagree": 0, "too_close_to_tell": 1}}, "HSE06-D3(BJ) against r²SCAN+rVV10": {"on_each_member's_sign": {"agree": 2, "disagree": 0}, "on_each_pair's_order": {"agree": 0, "disagree": 0, "too_close_to_tell": 1}, "mean_difference": 0.135, "mean_absolute_difference_as_percent_of_the_mean_size": 28.7, "mean_absolute_difference_in_changes_between_members_as_percent_of_their_mean_size": null}, "rev-vdW-DF2 against r²SCAN+rVV10": {"on_each_member's_sign": {"agree": 2, "disagree": 0}, "on_each_pair's_order": {"agree": 0, "disagree": 0, "too_close_to_tell": 1}, "mean_difference": 0.09, "mean_absolute_difference_as_percent_of_the_mean_size": 19.1, "mean_absolute_difference_in_changes_between_members_as_percent_of_their_mean_size": null}, "RPBE against r²SCAN+rVV10": {"on_each_member's_sign": {"agree": 2, "disagree": 0}, "on_each_pair's_order": {"agree": 0, "disagree": 0, "too_close_to_tell": 1}, "mean_difference": 0.4, "mean_absolute_difference_as_percent_of_the_mean_size": 85.1, "mean_absolute_difference_in_changes_between_members_as_percent_of_their_mean_size": null}}}, {"quantity": "the reaction energy, in eV", "methods_and_checks": [{"for": ["to *Ge (a back bond)"], "about": "Plane-wave PAW DFT on slabs in VASP 6.6.1, with no zero-point terms. A learned potential proposed the structures, r²SCAN+rVV10 converged them, and any other method is a single point on those. Where 17 saddles from the same search were set against experiments, mostly for small molecules on silicon and metals, r²SCAN+rVV10's energy from the gas was off by 0.38 eV on average (70% of their mean size), and too low in 16. Against seven measured activation energies of eliminations from silanes, halodisilanes and germanes in the gas, r²SCAN+rVV10 with zero-point terms was off by 0.18 eV on average (8%), and missed our mark on the changes between like reactions (0.28 eV off, or about 100% of their mean size). On those molecules ωB97M-V (7%) and CCSD(T) (5%) met our marks. The highest step of one atom's removal didn't predict the measured activation energies of eight whole etches of Si and SiO₂, and missed our mark. Three of those, all by halogens or their atoms, had a stage for which no path to a stable product was found, and the other five were off by 0.8 eV on average (about 80%). These checks, and any counts of repeated searches, are from calculations in our DFT code, another code. The quickest 26 of 28 steps that were searched afresh in both codes had the same sort of outcome, though in one a search found only a part of the path. Their r²SCAN+rVV10 barriers and other energies differed by a mean 0.018 eV (under 2%), and by at most 0.05 eV but for two reaction energies (0.13 and 0.28 eV), whose searches probably found different products. The other 2 weren't compared. RPBE has no dispersion term, so can put a state that dispersion binds, as it does a large adsorbed molecule, far too high. The methods' agreement is therefore also counted without it."}, {"for": ["to *GeF (a chain bond)"], "about": "Plane-wave PAW DFT on slabs in VASP 6.6.1, with no zero-point terms. A learned potential proposed the structures, r²SCAN+rVV10 converged them, and any other method is a single point on those. Where 17 saddles from the same search were set against experiments, mostly for small molecules on silicon and metals, r²SCAN+rVV10's energy from the gas was off by 0.38 eV on average (70% of their mean size), and too low in 16. Against seven measured activation energies of eliminations from silanes, halodisilanes and germanes in the gas, r²SCAN+rVV10 with zero-point terms was off by 0.18 eV on average (8%), and missed our mark on the changes between like reactions (0.28 eV off, or about 100% of their mean size). On those molecules ωB97M-V (7%) and CCSD(T) (5%) met our marks. The highest step of one atom's removal didn't predict the measured activation energies of eight whole etches of Si and SiO₂, and missed our mark. Three of those, all by halogens or their atoms, had a stage for which no path to a stable product was found, and the other five were off by 0.8 eV on average (about 80%). These checks, and any counts of repeated searches, are from calculations in our DFT code, another code. The quickest 26 of 28 steps that were searched afresh in both codes had the same sort of outcome, though in one a search found only a part of the path. Their r²SCAN+rVV10 barriers and other energies differed by a mean 0.018 eV (under 2%), and by at most 0.05 eV but for two reaction energies (0.13 and 0.28 eV), whose searches probably found different products. The other 2 weren't compared. RPBE has no dispersion term, so can put a state that dispersion binds, as it does a large adsorbed molecule, far too high. The methods' agreement is therefore also counted without it. A value “on a cluster” is a hybrid's on the slab, corrected to the named method on a cluster that is cut from it, and so isn't independent of that hybrid's."}], "members": [{"member": "to *Ge (a back bond)", "note": "Earlier steps pressed their atoms into a tight place, and the value includes the relief of any strain there.", "r²SCAN+rVV10": -0.59, "HSE06-D3(BJ)": -0.52, "rev-vdW-DF2": -0.54, "RPBE": -0.67}, {"member": "to *GeF (a chain bond)", "note": "Earlier steps pressed their atoms into a tight place, and the value includes the relief of any strain there.", "r²SCAN+rVV10": -0.51, "HSE06-D3(BJ)": -0.23, "rev-vdW-DF2": -0.27, "RPBE": 0.41, "ωB97M-V on a cluster": -0.48}], "agreement": {"margin": 0.03, "all methods but RPBE and ωB97M-V on a cluster": {"on_each_member's_sign": {"agree": 2, "disagree": 0}, "on_each_pair's_order": {"agree": 1, "disagree": 0}}, "all methods": {"on_each_member's_sign": {"agree": 1, "disagree": 1}, "on_each_pair's_order": {"agree": 1, "disagree": 0}}, "HSE06-D3(BJ) against r²SCAN+rVV10": {"on_each_member's_sign": {"agree": 2, "disagree": 0}, "on_each_pair's_order": {"agree": 1, "disagree": 0}, "mean_difference": 0.175, "mean_absolute_difference_as_percent_of_the_mean_size": 31.8, "mean_absolute_difference_in_changes_between_members_as_percent_of_their_mean_size": 262.5}, "rev-vdW-DF2 against r²SCAN+rVV10": {"on_each_member's_sign": {"agree": 2, "disagree": 0}, "on_each_pair's_order": {"agree": 1, "disagree": 0}, "mean_difference": 0.145, "mean_absolute_difference_as_percent_of_the_mean_size": 26.4, "mean_absolute_difference_in_changes_between_members_as_percent_of_their_mean_size": 237.5}, "RPBE against r²SCAN+rVV10": {"on_each_member's_sign": {"agree": 1, "disagree": 1}, "on_each_pair's_order": {"agree": 1, "disagree": 0}, "mean_difference": 0.42, "mean_absolute_difference_as_percent_of_the_mean_size": 90.9, "mean_absolute_difference_in_changes_between_members_as_percent_of_their_mean_size": 1250.0}}}]}